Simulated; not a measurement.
{"material": "amorphous Si₀.₉Al₀.₁O₁.₉₅ on InAs", "family": "amorphous insulators on silicon, germanium and other cubic channels", "design": {"channel": "InAs", "host": "Si", "guest": "Al", "share": 0.1, "nitrogen": 0}, "what": "one periodic stack of amorphous Si₀.₉Al₀.₁O₁.₉₅ and InAs(001), with two interfaces", "formula": "Al6In48As40O127Si53", "method": "A stack is periodic, with two abrupt interfaces on InAs(001), and has no native oxide, interlayer, hydrogen or fixed charge. Both of the channel's faces end in In. The insulator has just enough extra anions to take the electrons of the faces' cut bonds. The insulator was melted and quenched between the faces by the learned potential PET-MAD, with every mass set to 25 u, under restraints that keep the channel whole, its back bonds free of anions, the anions apart and the film unpolarised. Then r²SCAN relaxed it for up to about eight steps at one k-point, with the channel's inner planes held, and lined up the two sides by the potentials at their atoms. The insulator's edges are medians over 6 cells of the glass alone, which PET-MAD quenched and r²SCAN relaxed. They are from PBE0 with 1/ε∞ of exact exchange, in one snapshot of PET-MAD's zero-point and 300 K vibrations. The channel's edges are HSE06's at r²SCAN's lattice, with the valence edge raised as spin–orbit coupling raises r²SCAN's. The code is our DFT code, but for the channel's lattice and spin–orbit shift and the glass's ε∞, which are VASP's.", "check_against_measurements": {"summary": "This method failed its check, against internal photoemission from one group on 12 channels and photoemission from seven groups on silicon. Between channels, a change in the insulator's conduction edge over the channel's valence edge was 0.68 eV off (root mean square), where 0.5 was allowed and predicting no change gives 0.70. A change of insulator was 0.69 eV off for electrons, against 0.64, and 0.87 for holes, against 0.92. Without silica, both were about twice as far off as predicting no change. Against internal photoemission, the conduction edges of insulators other than silica lay 0.5 eV too low on silicon, on average, and 0.5 eV too high on germanium. Barriers for holes were 0.7 eV too high on average, and Al₂O₃'s and HfO₂'s on silicon 0.9 to 2.3 eV too high. Nine of the alloy channels weren't compared, SiGe among them. The channel's gap, which the barrier for electrons subtracts, is unchecked, as are the density, the permittivity and the bonds.", "properties": {}}, "caveats": ["The potential feels no long-range field, and it sets where the ions near the interface end up, and so the interface's dipole. Melting eight pairs again in r²SCAN moved their mean barriers by up to 0.7 eV, and the standard errors leave that out.", "A stack has a gap if r²SCAN gives it over 0.3 eV at its one k-point. The others are averaged in, and the mean is unsound if they are the majority.", "By our own rule, a cell is partly crystallised if its cations' strongest Bragg peak is over half a perfect crystal's. Glassy ones have 0.15 to 0.4 of it, and some lie between.", "The hybrid's gaps of these glasses can miss those of real films by about 2 eV either way. Silica's is 9.9 eV against a measured 8.9 (Afanas'ev and Stesmans, 2000)."], "this_stack": {"electron_barrier_ev": 5.106, "hole_barrier_ev": 3.98, "r2scan_gap_at_one_k_point_ev": 0.67}, "mean_of_all_stacks": {"electron_barrier_ev": 5.261, "hole_barrier_ev": 3.821, "percent_with_a_gap": 100.0}, "partly_crystallised": false, "strongest_bragg_peak_of_the_cations": 0.179, "mean_atom_of_the_channel_faces": {"bonds_to_insulator_anions": 2.188, "bonds_to_insulator_cations": 0.188, "bonds_along_the_face": 0.125, "share_with_under_four_bonds": 0.125}, "largest_force_left_ev_angstrom": 0.152, "quench_ps": 13.8, "structure_from_learned_potential": {"lattice_angstrom": [[12.219, 0.0, 0.0], [0.0, 12.219, 0.0], [0.0, 0.0, 34.411]], "sites_fractional": [["In", 0.9393, 0.9488, 0.4627], ["In", 0.2535, 0.2479, 0.4342], ["In", 0.0037, 0.5126, 0.4278], ["In", 0.2257, 0.7134, 0.4309], ["In", 0.4993, 0.9981, 0.4453], ["In", 0.7745, 0.2752, 0.4155], ["In", 0.5378, 0.5241, 0.4385], ["In", 0.7868, 0.7596, 0.4443], ["As", 0.1286, 0.373, 0.3935], ["As", 0.3864, 0.1245, 0.3968], ["As", 0.1202, 0.8884, 0.406], ["As", 0.3881, 0.6245, 0.3929], ["As", 0.621, 0.3931, 0.3852], ["As", 0.8989, 0.1127, 0.4006], ["As", 0.635, 0.8786, 0.4036], ["As", 0.8845, 0.6483, 0.3892], ["In", 1.0, 0.2443, 0.3526], ["In", 0.2473, 0.9966, 0.3571], ["In", 0.0199, 0.7728, 0.3532], ["In", 0.2574, 0.5035, 0.3522], ["In", 0.4992, 0.2508, 0.3515], ["In", 0.7564, 0.0047, 0.3567], ["In", 0.5096, 0.761, 0.3547], ["In", 0.7618, 0.5163, 0.3507], ["As", 0.125, 0.125, 0.3107], ["As", 0.375, 0.375, 0.3107], ["As", 0.125, 0.625, 0.3107], ["As", 0.375, 0.875, 0.3107], ["As", 0.625, 0.125, 0.3107], ["As", 0.875, 0.375, 0.3107], ["As", 0.625, 0.625, 0.3107], ["As", 0.875, 0.875, 0.3107], ["In", 0.0, 0.0, 0.2663], ["In", 0.25, 0.25, 0.2663], ["In", 0.0, 0.5, 0.2663], ["In", 0.25, 0.75, 0.2663], ["In", 0.5, 0.0, 0.2663], ["In", 0.75, 0.25, 0.2663], ["In", 0.5, 0.5, 0.2663], ["In", 0.75, 0.75, 0.2663], ["As", 0.125, 0.375, 0.2219], ["As", 0.375, 0.125, 0.2219], ["As", 0.125, 0.875, 0.2219], ["As", 0.375, 0.625, 0.2219], ["As", 0.625, 0.375, 0.2219], ["As", 0.875, 0.125, 0.2219], ["As", 0.625, 0.875, 0.2219], ["As", 0.875, 0.625, 0.2219], ["In", 0.0, 0.25, 0.1775], ["In", 0.25, 0.0, 0.1775], ["In", 0.0, 0.75, 0.1775], ["In", 0.25, 0.5, 0.1775], ["In", 0.5, 0.25, 0.1775], ["In", 0.75, 0.0, 0.1775], ["In", 0.5, 0.75, 0.1775], ["In", 0.75, 0.5, 0.1775], ["As", 0.125, 0.125, 0.1332], ["As", 0.375, 0.375, 0.1332], ["As", 0.125, 0.625, 0.1332], ["As", 0.375, 0.875, 0.1332], ["As", 0.625, 0.125, 0.1332], ["As", 0.875, 0.375, 0.1332], ["As", 0.625, 0.625, 0.1332], ["As", 0.875, 0.875, 0.1332], ["In", 0.0021, 0.9943, 0.0882], ["In", 0.251, 0.2518, 0.0889], ["In", 0.0011, 0.5013, 0.0849], ["In", 0.2491, 0.7446, 0.0875], ["In", 0.5082, 0.9977, 0.0889], ["In", 0.7488, 0.2515, 0.0872], ["In", 0.4885, 0.5084, 0.0878], ["In", 0.7527, 0.7541, 0.0868], ["As", 0.1383, 0.381, 0.0411], ["As", 0.3883, 0.1319, 0.0499], ["As", 0.12, 0.8634, 0.0395], ["As", 0.3614, 0.6229, 0.0396], ["As", 0.6181, 0.3826, 0.0465], ["As", 0.8833, 0.1237, 0.0446], ["As", 0.6477, 0.8931, 0.0415], ["As", 0.8731, 0.6323, 0.0376], ["In", 0.0353, 0.2223, 0.0045], ["In", 0.2715, 0.9896, 0.011], ["In", 0.0049, 0.7393, 0.9875], ["In", 0.2825, 0.4532, 0.9847], ["In", 0.4848, 0.2852, 0.9981], ["In", 0.7813, 0.0124, 0.9901], ["In", 0.5039, 0.7624, 0.0095], ["In", 0.7275, 0.5131, 0.9991], ["O", 0.123, 0.3211, 0.6272], ["O", 0.1893, 0.7062, 0.5678], ["O", 0.8369, 0.3774, 0.9099], ["Si", 0.987, 0.7872, 0.6652], ["Si", 0.4015, 0.6542, 0.6703], ["Si", 0.6195, 0.4365, 0.7499], ["Si", 0.2593, 0.1733, 0.9569], ["O", 0.8193, 0.668, 0.5715], ["O", 0.6849, 0.4519, 0.8643], ["Si", 0.2221, 0.3675, 0.6002], ["O", 0.4557, 0.5005, 0.8303], ["O", 0.6556, 0.4167, 0.4781], ["O", 0.2228, 0.2367, 0.4892], ["O", 0.346, 0.7027, 0.4791], ["Si", 0.679, 0.3236, 0.6464], ["O", 0.1896, 0.6669, 0.802], ["O", 0.1641, 0.121, 0.9851], ["O", 0.0803, 0.4814, 0.8096], ["O", 0.9754, 0.4759, 0.9553], ["O", 0.5092, 0.1307, 0.6982], ["Si", 0.1647, 0.5474, 0.7832], ["O", 0.8003, 0.9401, 0.7437], ["Si", 0.9754, 0.0039, 0.6329], ["Si", 0.3697, 0.5936, 0.509], ["Si", 0.7679, 0.7708, 0.542], ["O", 0.5402, 0.1463, 0.9641], ["O", 0.6421, 0.9486, 0.8524], ["O", 0.6369, 0.2992, 0.9204], ["Al", 0.2398, 0.3464, 0.8966], ["O", 0.8906, 0.1365, 0.7392], ["O", 0.65, 0.977, 0.603], ["O", 0.7224, 0.2724, 0.527], ["O", 0.7076, 0.7795, 0.6157], ["O", 0.0985, 0.6269, 0.4513], ["Si", 0.4911, 0.1542, 0.5268], ["Al", 0.4691, 0.0103, 0.9607], ["O", 0.7937, 0.0535, 0.8073], ["O", 0.1951, 0.0302, 0.7718], ["O", 0.9285, 0.7313, 0.6273], ["Si", 0.0549, 0.0204, 0.5494], ["O", 0.4884, 0.809, 0.7344], ["O", 0.4041, 0.986, 0.6486], ["Si", 0.2384, 0.699, 0.845], ["Al", 0.5103, 0.7635, 0.5514], ["Si", 0.1978, 0.8346, 0.5574], ["O", 0.0318, 0.5137, 0.883], ["Si", 0.9228, 0.9264, 0.9128], ["Si", 0.8056, 0.6927, 0.6204], ["O", 0.98, 0.2596, 0.9507], ["O", 0.4974, 0.484, 0.756], ["O", 0.8161, 0.3691, 0.987], ["O", 0.6435, 0.7481, 0.5341], ["Si", 0.6172, 0.1926, 0.7135], ["O", 0.8962, 0.5539, 0.7064], ["O", 0.7469, 0.116, 0.9451], ["O", 0.3201, 0.8024, 0.8429], ["O", 0.8745, 0.4865, 0.8278], ["Al", 0.534, 0.5476, 0.948], ["O", 0.2351, 0.8524, 0.5116], ["O", 0.8398, 0.5125, 0.5082], ["Si", 0.812, 0.8147, 0.7317], ["Si", 0.379, 0.7405, 0.7481], ["O", 0.0645, 0.1216, 0.8491], ["O", 0.3655, 0.1478, 0.539], ["O", 0.9527, 0.7017, 0.8296], ["O", 0.4511, 0.4485, 0.9716], ["O", 0.0418, 0.9871, 0.908], ["O", 0.0605, 0.4859, 0.6693], ["O", 0.714, 0.2903, 0.6025], ["O", 0.4369, 0.9702, 0.8724], ["Si", 0.4282, 0.4046, 0.6522], ["O", 0.401, 0.5335, 0.6517], ["Si", 0.0692, 0.5291, 0.9286], ["O", 0.6703, 0.4976, 0.9387], ["Si", 0.338, 0.9333, 0.8457], ["Si", 0.6357, 0.1697, 0.9302], ["O", 0.018, 0.0603, 0.5929], ["O", 0.59, 0.6421, 0.9807], ["O", 0.1904, 0.3154, 0.8508], ["O", 0.0773, 0.8895, 0.5556], ["O", 0.4394, 0.6423, 0.5443], ["O", 0.1842, 0.455, 0.9312], ["O", 0.1015, 0.1398, 0.7195], ["Si", 0.6387, 0.2873, 0.4911], ["O", 0.412, 0.664, 0.784], ["O", 0.982, 0.2888, 0.6879], ["O", 0.3446, 0.357, 0.6188], ["O", 0.7751, 0.4033, 0.662], ["O", 0.7017, 0.5994, 0.4523], ["O", 0.5298, 0.0605, 0.4975], ["Si", 0.0296, 0.5737, 0.7029], ["Si", 0.6105, 0.8675, 0.6246], ["O", 0.6972, 0.7609, 0.7185], ["O", 0.8549, 0.9588, 0.6211], ["O", 0.889, 0.8192, 0.6937], ["Si", 0.398, 0.0665, 0.6854], ["O", 0.9402, 0.801, 0.8967], ["O", 0.683, 0.2143, 0.6727], ["O", 0.0452, 0.8972, 0.6483], ["O", 0.3113, 0.1641, 0.6748], ["O", 0.7974, 0.845, 0.8225], ["O", 0.0605, 0.6943, 0.6851], ["O", 0.5638, 0.9462, 0.9298], ["Si", 0.979, 0.1637, 0.7053], ["O", 0.1049, 0.2298, 0.7883], ["O", 0.6825, 0.5118, 0.717], ["O", 0.4306, 0.506, 0.482], ["O", 0.1925, 0.3414, 0.6974], ["Si", 0.7446, 0.5025, 0.8265], ["O", 0.3383, 0.0663, 0.9524], ["O", 0.219, 0.2954, 0.561], ["Si", 0.9931, 0.4514, 0.8435], ["Si", 0.7702, 0.9618, 0.8417], ["O", 0.2276, 0.9893, 0.862], ["Si", 0.1655, 0.5807, 0.5557], ["O", 0.249, 0.5494, 0.5202], ["Si", 0.4027, 0.519, 0.8739], ["Si", 0.773, 0.9871, 0.5863], ["O", 0.0852, 0.6519, 0.9453], ["O", 0.8456, 0.426, 0.4403], ["O", 0.6692, 0.2108, 0.455], ["Al", 0.3684, 0.8697, 0.6231], ["O", 0.7959, 0.896, 0.552], ["O", 0.2841, 0.8298, 0.7555], ["O", 0.8875, 0.9095, 0.9577], ["O", 0.4808, 0.5839, 0.9033], ["O", 0.1639, 0.0897, 0.5399], ["Si", 0.3001, 0.2684, 0.7042], ["O", 0.0395, 0.5764, 0.5417], ["O", 0.2177, 0.2189, 0.9167], ["Si", 0.0967, 0.0036, 0.865], ["O", 0.3755, 0.9728, 0.8023], ["O", 0.3209, 0.2775, 0.9779], ["O", 0.4177, 0.9038, 0.99], ["O", 0.2881, 0.2178, 0.7475], ["O", 0.5035, 0.8265, 0.5993], ["Si", 0.3535, 0.836, 0.4918], ["O", 0.8596, 0.7326, 0.7638], ["O", 0.8493, 0.7316, 0.506], ["Si", 0.0171, 0.7834, 0.8588], ["O", 0.7381, 0.6358, 0.8195], ["O", 0.5571, 0.3796, 0.6427], ["O", 0.1018, 0.5587, 0.7413], ["O", 0.533, 0.682, 0.6754], ["O", 0.7638, 0.6016, 0.6493], ["O", 0.5887, 0.1219, 0.8892], ["O", 0.7837, 0.1074, 0.5684], ["Si", 0.6967, 0.2076, 0.5673], ["Si", 0.4106, 0.5307, 0.7879], ["Si", 0.5606, 0.9925, 0.8859], ["O", 0.5722, 0.1617, 0.5642], ["Si", 0.09, 0.2453, 0.8353], ["O", 0.4014, 0.3488, 0.6938], ["O", 0.3597, 0.0016, 0.7236], ["O", 0.1332, 0.7331, 0.8705], ["Si", 0.7817, 0.5171, 0.6862], ["Si", 0.2423, 0.1932, 0.5329], ["O", 0.9583, 0.0898, 0.667], ["Si", 0.5776, 0.7826, 0.7017], ["O", 0.2941, 0.5937, 0.864], ["Si", 0.7084, 0.4049, 0.9079], ["O", 0.983, 0.3193, 0.8442], ["O", 0.2826, 0.8947, 0.5848], ["Si", 0.7938, 0.0636, 0.7601], ["O", 0.512, 0.2714, 0.5033], ["O", 0.5912, 0.8825, 0.6701], ["Si", 0.7654, 0.492, 0.4716], ["O", 0.8393, 0.9836, 0.8812], ["O", 0.3444, 0.6586, 0.7128], ["O", 0.6925, 0.442, 0.7888], ["O", 0.0404, 0.904, 0.839], ["Si", 0.173, 0.1559, 0.759], ["O", 0.362, 0.897, 0.4504], ["O", 0.2855, 0.4906, 0.7774], ["O", 0.9756, 0.0329, 0.5119], ["O", 0.6066, 0.3127, 0.7333], ["Al", 0.9095, 0.6126, 0.5325], ["Si", 0.0862, 0.3566, 0.6709], ["O", 0.1925, 0.4936, 0.5895], ["Si", 0.8339, 0.7242, 0.8103], ["O", 0.3434, 0.7439, 0.6437], ["Si", 0.9013, 0.3637, 0.9518], ["Si", 0.3047, 0.9595, 0.7631], ["O", 0.3671, 0.4028, 0.8906], ["O", 0.4558, 0.8558, 0.5187], ["O", 0.6813, 0.1146, 0.7434]]}, "structure_after_r2scan": {"lattice_angstrom": [[12.219, 0.0, 0.0], [0.0, 12.219, 0.0], [0.0, 0.0, 34.411]], "sites_fractional": [["In", 0.0207, 0.0161, 0.461], ["In", 0.257, 0.2485, 0.4432], ["In", 0.9969, 0.5039, 0.4348], ["In", 0.2139, 0.701, 0.4385], ["In", 0.4939, 0.9895, 0.4509], ["In", 0.7681, 0.2665, 0.4212], ["In", 0.5189, 0.5061, 0.4411], ["In", 0.7582, 0.7284, 0.4471], ["As", 0.1326, 0.3727, 0.3997], ["As", 0.3862, 0.1234, 0.4026], ["As", 0.1264, 0.8828, 0.4081], ["As", 0.379, 0.6244, 0.3972], ["As", 0.618, 0.384, 0.3886], ["As", 0.9018, 0.1148, 0.4019], ["As", 0.6323, 0.8726, 0.4081], ["As", 0.8792, 0.637, 0.3935], ["In", 0.006, 0.2502, 0.354], ["In", 0.2503, 0.0013, 0.3578], ["In", 0.01, 0.7667, 0.3553], ["In", 0.2552, 0.5014, 0.3536], ["In", 0.4947, 0.2458, 0.3526], ["In", 0.7536, 0.9979, 0.3581], ["In", 0.505, 0.7553, 0.3561], ["In", 0.7545, 0.5088, 0.3518], ["As", 0.125, 0.125, 0.3107], ["As", 0.375, 0.375, 0.3107], ["As", 0.125, 0.625, 0.3107], ["As", 0.375, 0.875, 0.3107], ["As", 0.625, 0.125, 0.3107], ["As", 0.875, 0.375, 0.3107], ["As", 0.625, 0.625, 0.3107], ["As", 0.875, 0.875, 0.3107], ["In", 0.0, 0.0, 0.2663], ["In", 0.25, 0.25, 0.2663], ["In", 0.0, 0.5, 0.2663], ["In", 0.25, 0.75, 0.2663], ["In", 0.5, 0.0, 0.2663], ["In", 0.75, 0.25, 0.2663], ["In", 0.5, 0.5, 0.2663], ["In", 0.75, 0.75, 0.2663], ["As", 0.125, 0.375, 0.2219], ["As", 0.375, 0.125, 0.2219], ["As", 0.125, 0.875, 0.2219], ["As", 0.375, 0.625, 0.2219], ["As", 0.625, 0.375, 0.2219], ["As", 0.875, 0.125, 0.2219], ["As", 0.625, 0.875, 0.2219], ["As", 0.875, 0.625, 0.2219], ["In", 0.0, 0.25, 0.1775], ["In", 0.25, 0.0, 0.1775], ["In", 0.0, 0.75, 0.1775], ["In", 0.25, 0.5, 0.1775], ["In", 0.5, 0.25, 0.1775], ["In", 0.75, 0.0, 0.1775], ["In", 0.5, 0.75, 0.1775], ["In", 0.75, 0.5, 0.1775], ["As", 0.125, 0.125, 0.1332], ["As", 0.375, 0.375, 0.1332], ["As", 0.125, 0.625, 0.1332], ["As", 0.375, 0.875, 0.1332], ["As", 0.625, 0.125, 0.1332], ["As", 0.875, 0.375, 0.1332], ["As", 0.625, 0.625, 0.1332], ["As", 0.875, 0.875, 0.1332], ["In", 0.0022, 0.9929, 0.0882], ["In", 0.2483, 0.2541, 0.0895], ["In", 0.9988, 0.5034, 0.0849], ["In", 0.2466, 0.7463, 0.0874], ["In", 0.5085, 0.9963, 0.0896], ["In", 0.7476, 0.2526, 0.0877], ["In", 0.4862, 0.5104, 0.0882], ["In", 0.7553, 0.7505, 0.0873], ["As", 0.1349, 0.3831, 0.0427], ["As", 0.3865, 0.1319, 0.0529], ["As", 0.1119, 0.8585, 0.0404], ["As", 0.3554, 0.6191, 0.041], ["As", 0.6119, 0.3783, 0.049], ["As", 0.8763, 0.1199, 0.0471], ["As", 0.6457, 0.8881, 0.0437], ["As", 0.8711, 0.6303, 0.0381], ["In", 0.0284, 0.2218, 0.0094], ["In", 0.2656, 0.9872, 0.0165], ["In", 0.9919, 0.7423, 0.9859], ["In", 0.2757, 0.4475, 0.9854], ["In", 0.4793, 0.2803, 0.0004], ["In", 0.773, 0.0059, 0.9935], ["In", 0.4997, 0.7583, 0.0128], ["In", 0.7223, 0.5086, 0.0026], ["O", 0.1076, 0.3056, 0.6297], ["O", 0.1747, 0.6889, 0.5714], ["O", 0.8258, 0.3671, 0.9152], ["Si", 0.9631, 0.7695, 0.6704], ["Si", 0.3822, 0.6376, 0.6785], ["Si", 0.6045, 0.4224, 0.7537], ["Si", 0.25, 0.1686, 0.9618], ["O", 0.8042, 0.6569, 0.5749], ["O", 0.6747, 0.442, 0.8683], ["Si", 0.2063, 0.3517, 0.602], ["O", 0.4417, 0.4836, 0.8346], ["O", 0.6407, 0.3944, 0.4826], ["O", 0.1836, 0.1891, 0.4912], ["O", 0.3328, 0.6926, 0.4867], ["Si", 0.6576, 0.3045, 0.6516], ["O", 0.1754, 0.6512, 0.8074], ["O", 0.1592, 0.1204, 0.9927], ["O", 0.0723, 0.4658, 0.816], ["O", 0.9665, 0.467, 0.9603], ["O", 0.4865, 0.1114, 0.7081], ["Si", 0.1507, 0.5326, 0.7874], ["O", 0.79, 0.9274, 0.749], ["Si", 0.9473, 0.9869, 0.6389], ["Si", 0.3541, 0.5772, 0.5133], ["Si", 0.7491, 0.7576, 0.5454], ["O", 0.5337, 0.1375, 0.9687], ["O", 0.6363, 0.935, 0.8588], ["O", 0.6259, 0.2902, 0.9249], ["Al", 0.2311, 0.3347, 0.8992], ["O", 0.8721, 0.1288, 0.7444], ["O", 0.6246, 0.9526, 0.6078], ["O", 0.7005, 0.2524, 0.5324], ["O", 0.6903, 0.7574, 0.6231], ["O", 0.0827, 0.6242, 0.4608], ["Si", 0.4759, 0.1337, 0.5302], ["Al", 0.4601, 0.0045, 0.9647], ["O", 0.7829, 0.0413, 0.8123], ["O", 0.1761, 0.0181, 0.7797], ["O", 0.9123, 0.7105, 0.632], ["Si", 0.0388, 0.0031, 0.557], ["O", 0.4659, 0.7991, 0.741], ["O", 0.39, 0.9638, 0.6558], ["Si", 0.2276, 0.6835, 0.8496], ["Al", 0.4914, 0.7399, 0.559], ["Si", 0.1805, 0.8187, 0.5629], ["O", 0.0138, 0.5068, 0.8878], ["Si", 0.9169, 0.9159, 0.9171], ["Si", 0.7897, 0.6723, 0.6238], ["O", 0.9693, 0.2502, 0.9558], ["O", 0.4835, 0.4718, 0.7604], ["O", 0.8105, 0.3626, 0.993], ["O", 0.6243, 0.7322, 0.541], ["Si", 0.5967, 0.1756, 0.7197], ["O", 0.8795, 0.5324, 0.7113], ["O", 0.7387, 0.1096, 0.949], ["O", 0.3099, 0.7867, 0.8489], ["O", 0.8629, 0.4627, 0.8313], ["Al", 0.5283, 0.5422, 0.9512], ["O", 0.2184, 0.8444, 0.5177], ["O", 0.8122, 0.4993, 0.5164], ["Si", 0.793, 0.8009, 0.7372], ["Si", 0.3595, 0.7275, 0.7551], ["O", 0.0608, 0.1087, 0.8549], ["O", 0.347, 0.1244, 0.5373], ["O", 0.9429, 0.6878, 0.8358], ["O", 0.446, 0.4463, 0.9774], ["O", 0.0358, 0.9762, 0.914], ["O", 0.0474, 0.4716, 0.6739], ["O", 0.6918, 0.273, 0.6079], ["O", 0.4289, 0.9509, 0.8778], ["Si", 0.4088, 0.3889, 0.6573], ["O", 0.3814, 0.5171, 0.6601], ["Si", 0.0589, 0.5193, 0.9323], ["O", 0.6623, 0.4877, 0.9428], ["Si", 0.3284, 0.9174, 0.851], ["Si", 0.6263, 0.1601, 0.9336], ["O", 0.987, 0.0413, 0.5984], ["O", 0.5849, 0.6366, 0.9843], ["O", 0.1913, 0.2963, 0.8532], ["O", 0.0591, 0.8725, 0.5632], ["O", 0.4233, 0.6176, 0.5502], ["O", 0.1722, 0.4433, 0.9338], ["O", 0.0801, 0.1207, 0.725], ["Si", 0.6249, 0.2648, 0.4942], ["O", 0.3972, 0.6509, 0.7909], ["O", 0.9674, 0.2751, 0.6919], ["O", 0.3254, 0.3445, 0.6235], ["O", 0.7567, 0.3781, 0.6689], ["O", 0.68, 0.5783, 0.4588], ["O", 0.5281, 0.0359, 0.5055], ["Si", 0.0121, 0.5569, 0.7077], ["Si", 0.5922, 0.8437, 0.6312], ["O", 0.6728, 0.7491, 0.7309], ["O", 0.8252, 0.9435, 0.629], ["O", 0.8582, 0.7957, 0.6969], ["Si", 0.379, 0.0476, 0.6913], ["O", 0.9372, 0.788, 0.9038], ["O", 0.6565, 0.1947, 0.6779], ["O", 0.0184, 0.8828, 0.6555], ["O", 0.2933, 0.1446, 0.6793], ["O", 0.7903, 0.8309, 0.8292], ["O", 0.0377, 0.6811, 0.6925], ["O", 0.5559, 0.9366, 0.9354], ["Si", 0.9599, 0.151, 0.7096], ["O", 0.0852, 0.2169, 0.7929], ["O", 0.6676, 0.4969, 0.7211], ["O", 0.411, 0.4888, 0.4853], ["O", 0.1747, 0.3235, 0.7008], ["Si", 0.7345, 0.4884, 0.8296], ["O", 0.3291, 0.0614, 0.958], ["O", 0.2124, 0.2794, 0.5624], ["Si", 0.982, 0.4379, 0.8487], ["Si", 0.7628, 0.9493, 0.8464], ["O", 0.2214, 0.9731, 0.8703], ["Si", 0.1471, 0.5653, 0.5579], ["O", 0.2322, 0.5328, 0.5232], ["Si", 0.3929, 0.5062, 0.8782], ["Si", 0.7481, 0.9684, 0.5921], ["O", 0.0817, 0.6387, 0.9513], ["O", 0.838, 0.4141, 0.4488], ["O", 0.6651, 0.1891, 0.4593], ["Al", 0.3507, 0.849, 0.6298], ["O", 0.7799, 0.8796, 0.5583], ["O", 0.2639, 0.815, 0.7646], ["O", 0.8829, 0.8999, 0.9627], ["O", 0.4713, 0.574, 0.9069], ["O", 0.1502, 0.0723, 0.5536], ["Si", 0.2813, 0.2499, 0.708], ["O", 0.0203, 0.564, 0.5449], ["O", 0.203, 0.2126, 0.9224], ["Si", 0.091, 0.9907, 0.8707], ["O", 0.3596, 0.9607, 0.8078], ["O", 0.3139, 0.2732, 0.9821], ["O", 0.4137, 0.9032, 0.9973], ["O", 0.2673, 0.2023, 0.7519], ["O", 0.4841, 0.7968, 0.6081], ["Si", 0.3403, 0.8261, 0.4999], ["O", 0.8508, 0.7227, 0.7689], ["O", 0.8274, 0.7207, 0.5083], ["Si", 0.0097, 0.7688, 0.8643], ["O", 0.7328, 0.6219, 0.8249], ["O", 0.5385, 0.3658, 0.649], ["O", 0.0826, 0.5417, 0.7468], ["O", 0.5135, 0.6645, 0.6851], ["O", 0.7517, 0.5763, 0.6518], ["O", 0.5755, 0.1095, 0.8938], ["O", 0.7568, 0.0895, 0.5753], ["Si", 0.6719, 0.1907, 0.5726], ["Si", 0.3968, 0.517, 0.7921], ["Si", 0.5516, 0.9787, 0.8906], ["O", 0.5448, 0.1509, 0.5703], ["Si", 0.0842, 0.232, 0.84], ["O", 0.3838, 0.3295, 0.6986], ["O", 0.3327, 0.985, 0.729], ["O", 0.1247, 0.7174, 0.8766], ["Si", 0.7664, 0.4961, 0.6898], ["Si", 0.223, 0.1696, 0.5365], ["O", 0.9347, 0.0752, 0.6726], ["Si", 0.5582, 0.7684, 0.7095], ["O", 0.2824, 0.5791, 0.8699], ["Si", 0.6982, 0.3951, 0.9114], ["O", 0.9822, 0.3064, 0.8545], ["O", 0.2608, 0.8747, 0.593], ["Si", 0.7788, 0.0512, 0.7647], ["O", 0.4963, 0.2467, 0.5043], ["O", 0.579, 0.8635, 0.6769], ["Si", 0.748, 0.4733, 0.4777], ["O", 0.8323, 0.9714, 0.8862], ["O", 0.3244, 0.6421, 0.7212], ["O", 0.677, 0.4298, 0.7929], ["O", 0.033, 0.8904, 0.8457], ["Si", 0.1527, 0.1409, 0.7637], ["O", 0.357, 0.8904, 0.4599], ["O", 0.2716, 0.4764, 0.7824], ["O", 0.9709, 0.0213, 0.5166], ["O", 0.59, 0.2964, 0.7396], ["Al", 0.8906, 0.6011, 0.5352], ["Si", 0.0708, 0.3416, 0.6733], ["O", 0.1724, 0.4767, 0.5917], ["Si", 0.8263, 0.7118, 0.815], ["O", 0.3226, 0.7285, 0.6533], ["Si", 0.892, 0.3552, 0.9564], ["Si", 0.2839, 0.9458, 0.7694], ["O", 0.3593, 0.3923, 0.8978], ["O", 0.4329, 0.8402, 0.5312], ["O", 0.6632, 0.0995, 0.75]]}, "definitions": "The barrier for holes is the channel's valence edge less the insulator's, and that for electrons is the insulator's conduction edge less the channel's. By our own rule, the glass's valence edge passes over one filled level for every 20 anions, which in oxides usually puts it 0.2 to 0.7 eV under the highest, and with nitrogen can put it further. Its conduction edge passes over up to as many empty levels that are spread over fewer than ten atoms.", "run_times": ["r²SCAN and HSE06 on the channel's crystal in our DFT code (8 atoms): 52 s on 16 vCPUs (AMD EPYC).", "melt, quench and vibrations of the glass with PET-MAD, 6 runs (118 atoms): 2,426 to 2,746 s each on 4 vCPUs (AMD EPYC).", "r²SCAN relaxation of the glass in our DFT code, 6 runs (118 atoms): 82 to 181 s each on 16 vCPUs (AMD EPYC, Intel Xeon).", "levels of the glass in our DFT code, once with HSE06 and twice with dielectric-dependent PBE0, 6 runs (118 atoms): 219 to 574 s each on 16 vCPUs (AMD EPYC, Intel Xeon).", "melt and quench of the insulator on the channel with PET-MAD, 10 runs (274 atoms): 882 to 1,905 s each on 16 vCPUs (AMD EPYC, Intel Xeon).", "r²SCAN relaxation of the stack in our DFT code, 10 runs (274 atoms): 274 to 834 s each on 16 vCPUs (AMD EPYC, Intel Xeon)."]}